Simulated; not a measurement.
{"formula": "WRuRhIr", "space_group": "Pmmm", "property": "plasma frequency and Fermi velocity", "method": {"name": "r²SCAN", "program": "The DFT code and BoltzTraP2 26.3.1", "known_error": "In our tests on 28 metals, its plasma frequencies missed the measured ones by 13% in the median and were mostly too high, most of all in the magnets Fe and FeSn, at 1.7 and 2.6 times the measured."}, "notes": ["BoltzTraP2 interpolated the bands from 559 irreducible k-points. The sums over the Fermi surface are at 300 K, without spin–orbit coupling. The plasma frequency is Drude's, unscreened. All electrons are taken to have one mean free path λ, which isn't calculated. Correlations that make electrons heavier are left out."], "values": {"plasma_frequency_eV": 5.76, "rms_fermi_velocity_1e5_m_per_s": 6.77, "resistivity_times_mean_free_path_1e-16_ohm_m2": 10.7, "lowest_plasma_frequency_eV": 5.51, "highest_plasma_frequency_eV": 6.14, "resistivity_times_mean_free_path_along_best_axis_1e-16_ohm_m2": 9.55, "resistivity_times_mean_free_path_along_worst_axis_1e-16_ohm_m2": 11.6}, "structure": {"cell": {"a": 3.806, "b": 3.834, "c": 3.888}, "sites": [["W", "1a", 0, 0, 0], ["Ru", "1f", 0.5, 0.5, 0], ["Rh", "1g", 0, 0.5, 0.5], ["Ir", "1d", 0.5, 0, 0.5]], "relaxed_in": "r²SCAN", "starting_structure": "a calculated one from the Alexandria database"}, "ground_state": {"method": "r²SCAN", "program": "dft", "energy_above_hull_meV_per_atom": 57, "magnetic_order": "none"}, "notes_on_the_results": {"notes": ["The plasma frequency is 6.14 eV along c, 5.60 along b and 5.51 along a, with a root mean square of 5.76. On their own k-mesh, these sums have 0.39 states per eV and atom at the Fermi level.", "The resistivity times λ is 9.55 × 10⁻¹⁶ Ω m² along c, 11.1 along b and 11.6 along a, with a harmonic mean of 10.7."]}, "run_times": {"this_property": ["r²SCAN single point with band energies, 3 runs (4 atoms, 700 k-points): from 14 s (bands at 320 k-points) to 18 s (bands at 225 k-points) on 4 vCPUs (Intel Xeon), summing to 49 s.", "BoltzTraP2, band interpolation and Boltzmann transport, 2 runs (4 atoms): 11 s (8 bands, 225 irreducible k-points) and 12 s (9 bands, 559 irreducible k-points) on 4 vCPUs (AMD EPYC).", "Together these used 4.8 vCPU-minutes."]}}